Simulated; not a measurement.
{"formula": "Hf5Si4", "space_group": "P4_12_12", "property": "electric field gradients and quadrupole couplings", "method": {"name": "r²SCAN", "program": "dft", "known_error": "In our tests on 74 crystals, 83 quadrupole couplings of various elements lay typically 10% from the measured ones, and within 25% four times in five, though small ones can be far off."}, "notes": ["The gradients are for atoms at rest. Vzz is the tensor's principal value of largest size. A coupling is the size of eQVzz/h, for the isotope's tabulated quadrupole moment Q (Stone, IAEA, INDC(NDS)-0833, 2021). A site's number counts its element's sites in the structure's order.", "Spin–orbit coupling is left out, which can move the gradients at and beside Hf. In our tests it moved some heavy elements' by next to nothing, and Bi's in Bi₂Se₃ by over half."], "caution": "Some of these results are doubtful; see the notes after them.", "structure": {"cell": {"a": 7.036, "c": 12.838}, "sites": [["Hf", "4a", 0.1745, 0.1745, 0], ["Hf", "8b", 0.0007, 0.8533, 0.1235], ["Hf", "8b", 0.002, 0.6524, 0.7165], ["Si", "8b", 0.0484, 0.3016, 0.8132], ["Si", "8b", 0.1464, 0.7958, 0.9271]], "relaxed_in": "r²SCAN", "starting_structure": "a calculated one from the Materials Project"}, "values": {"sites": {"Hf1": {"Vzz_1e21_V_per_m2": 5.29, "asymmetry": 0.3, "Vzz_axis": "at 89° to its shortest bond (to Si)", "isotope": "177Hf", "quadrupole_coupling_size_MHz": 431, "highest_NQR_line_MHz": 91.4}, "Hf2": {"Vzz_1e21_V_per_m2": 7.55, "asymmetry": 0.95, "Vzz_axis": "at 77° to its shortest bond (to Si)", "isotope": "177Hf", "quadrupole_coupling_size_MHz": 615, "highest_NQR_line_MHz": 119}, "Hf3": {"Vzz_1e21_V_per_m2": -9.44, "asymmetry": 0.65, "Vzz_axis": "at 15° to its shortest bond (to Si)", "isotope": "177Hf", "quadrupole_coupling_size_MHz": 769, "highest_NQR_line_MHz": 157}, "Si1": {"Vzz_1e21_V_per_m2": 3.19, "asymmetry": 0.87}, "Si2": {"Vzz_1e21_V_per_m2": -3.4, "asymmetry": 0.17}}}, "ground_state": {"method": "r²SCAN", "program": "dft", "energy_above_hull_meV_per_atom": 6, "magnetic_order": "none"}, "notes_on_the_results": {"notes": ["At Si1 and Si2, a coarser mesh of k-points may change the gradient by up to a quarter, or by 0.04 × 10²¹ V/m² where it is small.", "Where the asymmetry is near 1, Vzz's sign and axis say little.", "The remaining notes are on the crystal's structure and ground state.", "Learned potentials relaxed some other structures of this formula and put them higher, and DFT didn't calculate them, so one may still be lower."]}, "run_times": {"this_property": ["r²SCAN single point with electric field gradients, 2 runs (36 atoms): 65 s (100 k-points) and 75 s (192 k-points) on 16 vCPUs (AMD EPYC)."]}}